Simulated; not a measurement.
{"formula": "MnCo4Ga5", "space_group": "P4/mmm", "property": "magnetic ground state among collinear orders", "method": {"name": "r²SCAN", "program": "dft", "known_error": "On metals of V to Ni other than oxides and halides in our tests, it told rightly whether a magnet has a net moment or is an antiferromagnet in 82 of 96, made strong magnets' net moments 14% too large on average, and gave moments to 13 of 22 that have no magnetic order. Its competing phases and elements may have used one too. Put on one zero, their energies agreed within 0.13 meV per atom in nine of ten, but about one magnetic run in fifty ended in another state."}, "notes": ["The moments are spins alone, and a site's is that within a sphere whose radius is about 0.4 of its atom's shortest bond.", "A label such as Co1 counts that element's sites, in the structure's order.", "r²SCAN puts the magnetic metals Cr, Fe and Co too low in energy beside many of their compounds, so one that has been made can seem unstable, most of all where that element is among its competing phases.", "r²SCAN can give a metal moments that are too large, or that the real one lacks, and can choose the wrong order."], "caution": "Some of these results are doubtful; see the notes after them.", "structure": {"cell": {"a": 2.888, "c": 14.476}, "sites": [["Mn", "1a", 0, 0, 0], ["Co", "2g", 0, 0, 0.2092], ["Co", "2g", 0, 0, 0.4034], ["Ga", "1d", 0.5, 0.5, 0.5], ["Ga", "2h", 0.5, 0.5, 0.1142], ["Ga", "2h", 0.5, 0.5, 0.3069]], "relaxed_in": "r²SCAN", "starting_structure": "a calculated one from the Alexandria database"}, "values": {"magnetic_order": "antiferromagnetic", "kind_of_order_is_decided_in_this_method": true, "net_moment_μB_per_formula_unit": 0.0, "site_moments_μB": {"Mn": [3.18, -3.18], "Co1": [0.85, -0.85], "Co2": [0.71, -0.71], "Ga2": [0.04, -0.04]}, "list_of_orders": [{"order": "the ground state's order (spins opposed in none of the Mn–Mn pairs at 2.89 Å and all at 14.48 Å)", "energy_meV_per_magnetic_atom": -9.4}, {"order": "parallel spins on Mn with Co1 opposed", "energy_meV_per_magnetic_atom": 0}, {"order": "parallel spins on Mn with Co1 and Co2 opposed", "energy_meV_per_magnetic_atom": 7.6}, {"order": "parallel spins on Mn with Co2 opposed", "energy_meV_per_magnetic_atom": 29}, {"order": "spins opposed in all of the Mn–Mn pairs at 2.89 Å and none at 14.48 Å", "energy_meV_per_magnetic_atom": 50}]}, "ground_state": {"method": "r²SCAN", "program": "dft", "energy_above_hull_meV_per_atom": 33}, "notes_on_the_results": {"notes": ["By their coarse meshes of k-points, the list's energies can be several meV off.", "Spins are opposed in all of the Co2–Co2 pairs at 2.80 Å and in all of the Co1–Co2 pairs at 2.81 Å. The spins form alternating (001) layers, 2.8 to 3.0 Å apart.", "This is the lowest state found from 24 collinear starts. The list's distances and energies, per Mn or Co atom, are from rougher runs with fewer k-points, on the structure relaxed from parallel spins. With the full k-points, and relaxed only where that promised a gain, this state lies 8.4 meV per Mn or Co atom below the state whose large Mn spins are parallel. Relaxing this order promised next to no gain, so its structure is the one to which the parallel start relaxed. The list leaves out further states, from +4.8 up."]}}